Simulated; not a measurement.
{"formula": "RbBaBr3", "space_group": "Pnma", "property": "orbital make-up of the electronic states", "method": {"name": "r²SCAN+rVV10, with Löwdin's projections of the states", "program": "our DFT code", "known_error": "In our tests on 61 crystals, our DFT code and VASP agreed within 0.05 eV on a centre and 1 point on a share nine times in ten, but another choice of orbitals often changes a share by 10 to 60% of itself, and typically moves a centre by 0.1 eV, or by 0.3 for an early metal's d and 0.7 for a metal's p."}, "notes": ["Our DFT code projects the states on free atoms' orbitals, made orthogonal by Löwdin's method, and our own script averages over energy, so counts and shares are approximate.", "A shell's centre is the mean energy of the middle 80% of its filled states, over all its element's atoms, and its marks are the means around their 10% and 90% points. Its count includes its share of the bonds, so a formally empty shell has one too.", "Energies are from the valence-band top, and states are counted down to −17 eV. A shell may have gaps between its marks, so its centre is a mean and needn't be a level. Weight in a distant band can pull a mark far out, and the centre too.", "The shares of the highest filled and the lowest empty state are means over any states that are degenerate with them. Those within 0.3 eV can differ, since a flatter band nearby can outweigh that state.", "The rest of the states lies in shells that aren't named, such as most elements' outer s, or in no orbital, as between the atoms. At the lowest empty state it is so large that the named shells are a poor description. Most metals' empty p shells aren't projected on, so their neighbours' counts and shares take in part of that weight.", "The empty d shell of Ba is projected on for the shares, and not for the counts.", "The d shell of Ba is wide enough to take in part of the neighbours' states, so its weight in the filled states can be too high.", "These states are calculated without spin–orbit coupling, which would split Ba 5p, Br 4p and Rb 4p.", "The remaining notes are on the crystal's structure and ground state.", "The gap of a halide in r²SCAN+rVV10 is typically 25 to 35% too narrow, by our tests."], "structure": {"cell": {"a": 8.487, "b": 4.874, "c": 18.001}, "sites": [["Rb", "4c", 0.1315, 0.25, 0.2033], ["Ba", "4c", 0.263, 0.25, 0.9527], ["Br", "4c", 0.0071, 0.25, 0.4018], ["Br", "4c", 0.1572, 0.25, 0.7842], ["Br", "4c", 0.367, 0.25, 0.5553]], "relaxed_in": "r²SCAN+rVV10", "starting_structure": "a calculated one from the Alexandria database"}, "values": {"filled_shells": {"Rb 4p": {"electrons_per_atom": 6.0, "centre_eV": -8.92, "lower_mark_eV": -9.0, "upper_mark_eV": -8.8}, "Ba 5p": {"electrons_per_atom": 6.0, "centre_eV": -11.14, "lower_mark_eV": -11.7, "upper_mark_eV": -11.0}, "Br 4p": {"electrons_per_atom": 5.8, "centre_eV": -0.96, "lower_mark_eV": -1.8, "upper_mark_eV": -0.3}}, "shares_within_0.3_eV_of_the_valence_band_top_percent": {"Br 4p": 97, "Ba 5d": 1, "the rest": 2}, "shares_within_0.3_eV_of_the_conduction_band_bottom_percent": {"Ba 5d": 72, "Br 4p": 7, "the rest": 21}, "shares_of_the_highest_filled_state_percent": {"Br 4p": 98, "Ba 5d": 1, "the rest": 1}, "shares_of_the_lowest_empty_state_percent": {"Ba 5d": 5, "Br 4p": 1, "the rest": 95}}, "ground_state": {"method": "r²SCAN+rVV10", "program": "our DFT code", "energy_above_hull_meV_per_atom": 20, "magnetic_order": "none"}, "notes_on_the_results": {"notes": ["The highest energy at which Rb 4p holds most of the states is −8.76 eV, and the next band begins 6.70 eV above that. The highest energy at which Ba 5p holds most of the states is −10.86 eV, and the next band begins 1.80 eV above that."]}, "run_times": {"this_property": ["Our DFT code, r²SCAN+rVV10 single point with density of states, 2 runs (20 atoms, 45 k-points, 252-point k-mesh for the density of states): 26 to 48 s each on 16 vCPUs.", "Of these, the runs added for the analysis of the shells (methods run: r²SCAN+rVV10) used 13 vCPU-minutes.", "Of these, the runs added for the analysis of the band edges (methods run: r²SCAN+rVV10) used 6.9 vCPU-minutes.", "A calculation may also rest on runs that weren't added for it."]}}